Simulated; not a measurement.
{"formula": "Cu4Sn7S16", "space_group": "R3m", "property": "band gap", "method": {"name": "HSE06, without phonons or spin–orbit coupling, but for the values that name the coupling", "program": "dft", "known_error": "In our tests on 80 compounds of Cu or Ag, HSE06 missed the measured gap by 0.35 eV on average, and was usually too narrow."}, "notes": ["The change that spin–orbit coupling makes to the gap is from HSE06 made self-consistent with it.", "Coordinates of k are in the reciprocal axes of the conventional cell."], "caution": "The crystal's structure or ground state is in some doubt; see the notes after the results.", "values": {"band_gap_eV": 0.73, "gap_type": "indirect", "valence_top_at": "zone-boundary point k = (0, 0.5, 1)", "conduction_bottom_at": "Γ", "least_direct_gap_eV": 0.82, "least_direct_gap_at": "Γ", "band_gap_with_spin_orbit_eV": 0.73, "least_direct_gap_with_spin_orbit_eV": 0.82}, "measured": ["Measured on Cu4Sn7S16 (rhombohedral, R-3m): band gap 0.63 eV (powder, 300 K, UV-Vis diffuse reflectance).", "Measured on Cu4Sn7S16 (trigonal, R-3m): band gap 0.8 eV."], "structure": {"cell": {"a": 7.382, "c": 36.37}, "sites": [["Cu", "3a", 0, 0, 0], ["Cu", "3a", 0, 0, 0.1076], ["Cu", "3a", 0, 0, 0.295], ["Cu", "3a", 0, 0, 0.5875], ["Sn", "3a", 0, 0, 0.7981], ["Sn", "9b", 0.1634, 0.8366, 0.3776], ["Sn", "9b", 0.1659, 0.8341, 0.8799], ["S", "3a", 0, 0, 0.1713], ["S", "3a", 0, 0, 0.4191], ["S", "3a", 0, 0, 0.6725], ["S", "3a", 0, 0, 0.9207], ["S", "9b", 0.159, 0.841, 0.2533], ["S", "9b", 0.1616, 0.8384, 0.7538], ["S", "9b", 0.171, 0.829, 0.5049], ["S", "9b", 0.1736, 0.8264, 0.0038]], "relaxed_in": "r²SCAN", "starting_structure": "a calculated one from the Materials Project"}, "ground_state": {"method": "r²SCAN", "program": "dft", "energy_above_hull_meV_per_atom": 13, "band_gap_eV": 0.05, "band_gap_with_spin_orbit_eV": 0.06, "magnetic_order": "none"}, "notes_on_the_results": {"notes": ["The coupling changes the ground state's gap by at most a third, and on average narrows its direct gaps by under a third of the least one, so the bands are taken not to be inverted by it.", "The remaining notes are on the crystal's structure and ground state.", "The ground state's band edges weren't searched for again with spin–orbit coupling, so its gap with that may be too wide."]}, "run_times": {"this_property": ["HSE06 single point, 2 runs (27 atoms, 32 k-points): 38 to 46 s each on 32 vCPUs (AMD EPYC).", "HSE06 single point (27 atoms, 16 k-points): 33 s on 16 vCPUs (AMD EPYC).", "HSE06 single point with band energies (27 atoms, 32 k-points, bands at 3 k-points): 86 s on 32 vCPUs (AMD EPYC).", "HSE06 single point with band energies, 2 runs (27 atoms, 16 k-points): 46 s (bands at 2 k-points) and 78 s (bands at 3 k-points) on 16 vCPUs (AMD EPYC).", "HSE06+SOC single point (27 atoms, 16 k-points): 2.1 min on 32 vCPUs (AMD EPYC).", "HSE06+SOC single point with band energies (27 atoms, 16 k-points, bands at 3 k-points): 25 min on 8 vCPUs (AMD EPYC).", "Together these used 6.7 vCPU-hours."]}}